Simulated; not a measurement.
{"formula": "Na3CaPu2S6", "space_group": "C2/m", "property": "magnetic ground state among collinear orders", "method": {"name": "r²SCAN", "program": "dft", "known_error": "On compounds of Ce, Yb and the actinides in our tests, it told rightly whether a magnet has a net moment or is an antiferromagnet in 29 of 41, and gave moments to 30 of 43 that have no magnetic order."}, "notes": ["The moments are spins alone, and a site's is that within a sphere whose radius is about 0.4 of its atom's shortest bond.", "A label such as S1 counts that element's sites, in the structure's order.", "The values with spin–orbit coupling rest on a further run, with no atom moved and the spins started along c. All the others leave it out. A small change in an actinide's spin doesn't show that the coupling matters little.", "The polarisation is averaged over about 0.1 eV.", "A partly filled 5f shell has several states in r²SCAN, and a calculation can end in one that is up to 0.1 eV per atom above the lowest, with another gap and another ranking of the magnetic orders.", "The moments on plutonium are the spins alone, without the orbital moment, which opposes the spin and is usually as large or larger. The real moments on plutonium, and their order, may be quite different, or they may vanish. With five 5f electrons plutonium's real moment is about 1 μB at most, and with six it is zero, so a larger spin here doesn't mean a larger real moment.", "r²SCAN can give a metal moments that are too large, or that the real one lacks, and can choose the wrong order."], "caution": "Some of these results are doubtful; see the notes after them.", "values": {"magnetic_order": "ferromagnetic", "kind_of_order_is_decided_in_this_method": false, "net_moment_μB_per_formula_unit": 9.0, "magnetisation_T": 0.37, "site_moments_μB": {"Pu": 4.39, "S1": -0.06, "S2": -0.07}, "spin_polarisation_at_fermi_level_percent": 100, "whole_band_gap_of_the_insulating_spin_eV": 3.17, "with_spin_orbit": {"sizes_of_spin_moments_μB": {"Pu": 4.2}, "net_spin_moment_μB_per_formula_unit": 8.69}, "without_it_on_the_same_k_points": {"sizes_of_spin_moments_μB": {"Pu": 4.39}, "net_spin_moment_μB_per_formula_unit": 9.0}, "list_of_orders": [{"order": "parallel spins", "energy_meV_per_magnetic_atom": 0}, {"order": "spins opposed in none of the Pu–Pu pairs at 4.01 Å, none at 4.06 Å and half at 6.98 Å", "energy_meV_per_magnetic_atom": 0.4}, {"order": "spins opposed in half of the Pu–Pu pairs at 4.01 Å, 1/4 at 4.06 Å and 69% at 6.98 Å", "energy_meV_per_magnetic_atom": 6.8}, {"order": "spins opposed in none of the Pu–Pu pairs at 4.01 Å, half at 4.06 Å and 5/8 at 6.98 Å", "energy_meV_per_magnetic_atom": 7.6}, {"order": "spins opposed in all of the Pu–Pu pairs at 4.01 Å, half at 4.06 Å and 5/8 at 6.98 Å", "energy_meV_per_magnetic_atom": 16.3}]}, "structure": {"cell": {"a": 7.051, "b": 12.06, "c": 6.975, "beta": 109.24}, "sites": [["Na", "2a", 0, 0, 0], ["Na", "4g", 0, 0.3354, 0], ["Ca", "2d", 0, 0.5, 0.5], ["Pu", "4h", 0, 0.1664, 0.5], ["S", "4i", 0.2365, 0, 0.7324], ["S", "8j", 0.2489, 0.3278, 0.728]], "relaxed_in": "r²SCAN", "starting_structure": "a calculated one from the Alexandria database"}, "ground_state": {"method": "r²SCAN", "program": "dft", "energy_above_hull_meV_per_atom": 0}, "notes_on_the_results": {"notes": ["By their coarse meshes of k-points, the list's energies can be several meV off.", "The magnetic order is undecided, since the lowest states are too close to rank with confidence. One of them has opposed spins and no net moment, and the values are for another.", "This is the lowest state found from 13 collinear starts. The list's distances and energies, per Pu, are from rougher runs with fewer k-points, on the structure relaxed from parallel spins. With the full k-points, and relaxed only where that promised a gain, the best other state lies 0.4 meV per Pu higher. The list leaves out further states, from +8.0 up.", "The ground state's Fermi level lies less than 0.1 eV above a gap of about 0.6 eV, with 1 electron between them for every 12 atoms. It is a half-metal, with its gap in the minority spin. r²SCAN puts the filled 5f levels of plutonium too high and the empty ones too low, which can close a gap, and then makes its magnetic order and spin polarisation unreliable."]}}